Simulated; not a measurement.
{"formula": "C18H16O6", "space_group": "P-1", "property": "Bader charges", "method": {"name": "r²SCAN+rVV10, with Bader's analysis of the density", "program": "our DFT code", "known_error": "In our tests on over 100 crystals, our DFT code's and VASP's mean charges of an element differed by 0.01 e in the median, and by about 0.3 e at most, in perchlorates, where our DFT code's match a calculation with all the electrons."}, "notes": ["Sites are numbered by element in the order of the structure's list, and are given only where an element's atoms differ by 0.05 e or more.", "A Bader charge is not an oxidation state: in a salt it's usually smaller, and in an alloy it also counts how the atoms share the space.", "Our own script averages the atoms' charges, and gives any maximum of the density on a bond between two like atoms of a non-metal or metalloid to those atoms."], "caution": "The crystal's structure or ground state is in some doubt; see the notes after the results.", "structure": {"cell": {"a": 4.586, "b": 8.363, "c": 9.593, "alpha": 94.07, "beta": 90.09, "gamma": 98.44}, "sites": [["C", "2i", 0.0099, 0.3216, 0.2291], ["C", "2i", 0.0492, 0.485, 0.286], ["C", "2i", 0.107, 0.4051, 0.7706], ["C", "2i", 0.1658, 0.0637, 0.2276], ["C", "2i", 0.1836, 0.7262, 0.882], ["C", "2i", 0.3022, 0.4535, 0.8825], ["C", "2i", 0.3091, 0.6853, 0.4449], ["C", "2i", 0.3404, 0.6144, 0.9386], ["C", "2i", 0.461, 0.3321, 0.9411], ["H", "2i", 0.0547, 1.0057, 0.7673], ["H", "2i", 0.078, 0.2796, 0.7309], ["H", "2i", 0.1096, 0.7289, 0.4848], ["H", "2i", 0.2355, 0.066, 0.1189], ["H", "2i", 0.2161, 0.8497, 0.9276], ["H", "2i", 0.3234, 0.0096, 0.2868], ["H", "2i", 0.4038, 0.7595, 0.362], ["H", "2i", 0.4684, 0.6869, 0.5291], ["O", "2i", 0.1737, 0.2247, 0.2901], ["O", "2i", 0.2443, 0.5196, 0.3922], ["O", "2i", 0.4292, 0.1906, 0.8908]], "relaxed_in": "r²SCAN+rVV10", "starting_structure": "a measured one from the Crystallography Open Database"}, "values": {"mean_charges_e": {"C": 0.33, "H": 0.07, "O": -1.17}, "charges_of_unlike_sites_e": {"C1": 0.57, "C2": 0.58, "C3": 0.0, "C4": 0.43, "C5": -0.01, "C6": -0.02, "C7": 0.42, "C8": -0.02, "C9": 0.98, "H1": 0.06, "H2": 0.08, "H3": 0.05, "H4": 0.07, "H5": 0.1, "H6": 0.05, "H7": 0.04, "H8": 0.1, "O1": -1.16, "O2": -1.14, "O3": -1.19}, "mean_basin_volumes_Å3": {"C": 8.8, "H": 6.1, "O": 14.5}}, "ground_state": {"method": "r²SCAN+rVV10", "program": "our DFT code", "energy_above_hull_meV_per_atom": 246, "magnetic_order": "none"}, "notes_on_the_results": {"notes": ["The basins leave out 5% of the cell, where the density is under 0.001 electrons per bohr³.", "The remaining notes are on the crystal's structure and ground state.", "Its volume ends 5% smaller than in the measured structure from which it began. The calculation leaves out thermal and zero-point expansion.", "In our tests on crystals of molecules, so narrow a gap in r²SCAN+rVV10 was typically 25 to 40% narrower than HSE06's, which may itself be too narrow."]}, "run_times": {"this_property": ["Our DFT code, r²SCAN+rVV10 single point with Bader charges (40 atoms, 112 k-points): 28 s on 16 vCPUs (Intel Xeon)."]}}